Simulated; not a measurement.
{"series": "A molecule breaks one of a surface atom's bonds (the etchant: MeOH; the proton's relay: none; the surface: Si(111), with one X on each top Si atom; the site: 1; the bond: to X; the atom's end groups: X; the atom's bonds to the solid: 3)", "what_changes": "the halogen X", "about": "These values are gathered from the members' own records, and the series may have further members that aren't given here. A pair of members is compared in the methods that have both. The methods disagree on it if two put it in opposite orders, each by more than any stated margin, and it's otherwise too close to tell if one is within that margin. Signs are counted likewise. A percentage is null where the mean size is within the margin. Agreement between methods doesn't show that they're right.", "quantities": [{"quantity": "the barrier from the lowest earlier minimum on the surface to the saddle, in eV", "methods_and_checks": ["Plane-wave PAW DFT on slabs in VASP 6.6.1, with no zero-point terms. A learned potential proposed the structures, r²SCAN+rVV10 converged them, and any other method is a single point on those. Where 17 saddles from the same search were set against experiments, mostly for small molecules on silicon and metals, r²SCAN+rVV10's energy from the gas was off by 0.38 eV on average (70% of their mean size), and too low in 16. Against seven measured activation energies of eliminations from silanes, halodisilanes and germanes in the gas, r²SCAN+rVV10 with zero-point terms was off by 0.18 eV on average (8%), and missed our mark on the changes between like reactions (0.28 eV off, or about 100% of their mean size). On those molecules ωB97M-V (7%) and CCSD(T) (5%) met our marks. The highest step of one atom's removal didn't predict the measured activation energies of eight whole etches of Si and SiO₂, and missed our mark. Three of those, all by halogens or their atoms, had a stage for which no path to a stable product was found, and the other five were off by 0.8 eV on average (about 80%). These checks, and any counts of repeated searches, are from calculations in our DFT code, another code. The quickest 26 of 28 steps that were searched afresh in both codes had the same sort of outcome, though in one a search found only a part of the path. Their r²SCAN+rVV10 barriers and other energies differed by a mean 0.018 eV (under 2%), and by at most 0.05 eV but for two reaction energies (0.13 and 0.28 eV), whose searches probably found different products. The other 2 weren't compared. RPBE has no dispersion term, so can put a state that dispersion binds, as it does a large adsorbed molecule, far too high. The methods' agreement is therefore also counted without it. A value “on a cluster” is a hybrid's on the slab, corrected to the named method on a cluster that is cut from it, and so isn't independent of that hybrid's."], "members": [{"member": "F", "note": "Its own record lists a doubt.", "r²SCAN+rVV10": 0.85, "CCSD(T) on a cluster": 0.99, "HSE06-D3(BJ)": 0.86, "rev-vdW-DF2": 0.73, "RPBE": 0.91, "ωB97M-V on a cluster": 0.89}, {"member": "Cl", "r²SCAN+rVV10": 1.7, "CCSD(T) on a cluster": 1.8, "HSE06-D3(BJ)": 1.76, "rev-vdW-DF2": 1.57, "RPBE": 2.51, "ωB97M-V on a cluster": 1.71}, {"member": "Br", "r²SCAN+rVV10": 2.61, "CCSD(T) on a cluster": 2.61, "HSE06-D3(BJ)": 2.6, "rev-vdW-DF2": 2.42, "RPBE": 3.38, "ωB97M-V on a cluster": 2.55}], "agreement": {"margin": 0.03, "all methods but CCSD(T) on a cluster and RPBE and ωB97M-V on a cluster": {"on_each_member's_sign": {"agree": 3, "disagree": 0}, "on_each_pair's_order": {"agree": 3, "disagree": 0}}, "all methods": {"on_each_member's_sign": {"agree": 3, "disagree": 0}, "on_each_pair's_order": {"agree": 3, "disagree": 0}}, "HSE06-D3(BJ) against r²SCAN+rVV10": {"on_each_member's_sign": {"agree": 3, "disagree": 0}, "on_each_pair's_order": {"agree": 3, "disagree": 0}, "mean_difference": 0.02, "mean_absolute_difference_as_percent_of_the_mean_size": 1.6, "mean_absolute_difference_in_changes_between_members_as_percent_of_their_mean_size": 4.0}, "rev-vdW-DF2 against r²SCAN+rVV10": {"on_each_member's_sign": {"agree": 3, "disagree": 0}, "on_each_pair's_order": {"agree": 3, "disagree": 0}, "mean_difference": -0.147, "mean_absolute_difference_as_percent_of_the_mean_size": 8.5, "mean_absolute_difference_in_changes_between_members_as_percent_of_their_mean_size": 4.0}, "CCSD(T) on a cluster against r²SCAN+rVV10": {"on_each_member's_sign": {"agree": 3, "disagree": 0}, "on_each_pair's_order": {"agree": 3, "disagree": 0}, "mean_difference": 0.08, "mean_absolute_difference_as_percent_of_the_mean_size": 4.7, "mean_absolute_difference_in_changes_between_members_as_percent_of_their_mean_size": 8.0}, "RPBE against r²SCAN+rVV10": {"on_each_member's_sign": {"agree": 3, "disagree": 0}, "on_each_pair's_order": {"agree": 3, "disagree": 0}, "mean_difference": 0.547, "mean_absolute_difference_as_percent_of_the_mean_size": 31.8, "mean_absolute_difference_in_changes_between_members_as_percent_of_their_mean_size": 42.6}, "ωB97M-V on a cluster against r²SCAN+rVV10": {"on_each_member's_sign": {"agree": 3, "disagree": 0}, "on_each_pair's_order": {"agree": 3, "disagree": 0}, "mean_difference": -0.00333, "mean_absolute_difference_as_percent_of_the_mean_size": 2.1, "mean_absolute_difference_in_changes_between_members_as_percent_of_their_mean_size": 5.7}}}, {"quantity": "the largest rise on the whole way from the reactants to the products, any desorption included, in eV", "methods_and_checks": ["Plane-wave PAW DFT on slabs in VASP 6.6.1, with no zero-point terms. A learned potential proposed the structures, r²SCAN+rVV10 converged them, and any other method is a single point on those. Where 17 saddles from the same search were set against experiments, mostly for small molecules on silicon and metals, r²SCAN+rVV10's energy from the gas was off by 0.38 eV on average (70% of their mean size), and too low in 16. Against seven measured activation energies of eliminations from silanes, halodisilanes and germanes in the gas, r²SCAN+rVV10 with zero-point terms was off by 0.18 eV on average (8%), and missed our mark on the changes between like reactions (0.28 eV off, or about 100% of their mean size). On those molecules ωB97M-V (7%) and CCSD(T) (5%) met our marks. The highest step of one atom's removal didn't predict the measured activation energies of eight whole etches of Si and SiO₂, and missed our mark. Three of those, all by halogens or their atoms, had a stage for which no path to a stable product was found, and the other five were off by 0.8 eV on average (about 80%). These checks, and any counts of repeated searches, are from calculations in our DFT code, another code. The quickest 26 of 28 steps that were searched afresh in both codes had the same sort of outcome, though in one a search found only a part of the path. Their r²SCAN+rVV10 barriers and other energies differed by a mean 0.018 eV (under 2%), and by at most 0.05 eV but for two reaction energies (0.13 and 0.28 eV), whose searches probably found different products. The other 2 weren't compared. RPBE has no dispersion term, so can put a state that dispersion binds, as it does a large adsorbed molecule, far too high. The methods' agreement is therefore also counted without it. A value “on a cluster” is a hybrid's on the slab, corrected to the named method on a cluster that is cut from it, and so isn't independent of that hybrid's."], "members": [{"member": "F", "note": "Its own record lists a doubt.", "r²SCAN+rVV10": 0.85, "CCSD(T) on a cluster": 0.99, "HSE06-D3(BJ)": 0.86, "rev-vdW-DF2": 0.73, "RPBE": 1.27, "ωB97M-V on a cluster": 0.89}, {"member": "Cl", "r²SCAN+rVV10": 1.7, "CCSD(T) on a cluster": 1.8, "HSE06-D3(BJ)": 1.76, "rev-vdW-DF2": 1.57, "RPBE": 2.6, "ωB97M-V on a cluster": 1.71}, {"member": "Br", "r²SCAN+rVV10": 2.61, "CCSD(T) on a cluster": 2.61, "HSE06-D3(BJ)": 2.6, "rev-vdW-DF2": 2.42, "RPBE": 3.47, "ωB97M-V on a cluster": 2.55}], "agreement": {"margin": 0.03, "all methods but CCSD(T) on a cluster and RPBE and ωB97M-V on a cluster": {"on_each_member's_sign": {"agree": 3, "disagree": 0}, "on_each_pair's_order": {"agree": 3, "disagree": 0}}, "all methods": {"on_each_member's_sign": {"agree": 3, "disagree": 0}, "on_each_pair's_order": {"agree": 3, "disagree": 0}}, "HSE06-D3(BJ) against r²SCAN+rVV10": {"on_each_member's_sign": {"agree": 3, "disagree": 0}, "on_each_pair's_order": {"agree": 3, "disagree": 0}, "mean_difference": 0.02, "mean_absolute_difference_as_percent_of_the_mean_size": 1.6, "mean_absolute_difference_in_changes_between_members_as_percent_of_their_mean_size": 4.0}, "rev-vdW-DF2 against r²SCAN+rVV10": {"on_each_member's_sign": {"agree": 3, "disagree": 0}, "on_each_pair's_order": {"agree": 3, "disagree": 0}, "mean_difference": -0.147, "mean_absolute_difference_as_percent_of_the_mean_size": 8.5, "mean_absolute_difference_in_changes_between_members_as_percent_of_their_mean_size": 4.0}, "CCSD(T) on a cluster against r²SCAN+rVV10": {"on_each_member's_sign": {"agree": 3, "disagree": 0}, "on_each_pair's_order": {"agree": 3, "disagree": 0}, "mean_difference": 0.08, "mean_absolute_difference_as_percent_of_the_mean_size": 4.7, "mean_absolute_difference_in_changes_between_members_as_percent_of_their_mean_size": 8.0}, "RPBE against r²SCAN+rVV10": {"on_each_member's_sign": {"agree": 3, "disagree": 0}, "on_each_pair's_order": {"agree": 3, "disagree": 0}, "mean_difference": 0.727, "mean_absolute_difference_as_percent_of_the_mean_size": 42.2, "mean_absolute_difference_in_changes_between_members_as_percent_of_their_mean_size": 27.3}, "ωB97M-V on a cluster against r²SCAN+rVV10": {"on_each_member's_sign": {"agree": 3, "disagree": 0}, "on_each_pair's_order": {"agree": 3, "disagree": 0}, "mean_difference": -0.00333, "mean_absolute_difference_as_percent_of_the_mean_size": 2.1, "mean_absolute_difference_in_changes_between_members_as_percent_of_their_mean_size": 5.7}}}, {"quantity": "the saddle's energy from the gas, in eV", "methods_and_checks": ["Plane-wave PAW DFT on slabs in VASP 6.6.1, with no zero-point terms. A learned potential proposed the structures, r²SCAN+rVV10 converged them, and any other method is a single point on those. Where 17 saddles from the same search were set against experiments, mostly for small molecules on silicon and metals, r²SCAN+rVV10's energy from the gas was off by 0.38 eV on average (70% of their mean size), and too low in 16. Against seven measured activation energies of eliminations from silanes, halodisilanes and germanes in the gas, r²SCAN+rVV10 with zero-point terms was off by 0.18 eV on average (8%), and missed our mark on the changes between like reactions (0.28 eV off, or about 100% of their mean size). On those molecules ωB97M-V (7%) and CCSD(T) (5%) met our marks. The highest step of one atom's removal didn't predict the measured activation energies of eight whole etches of Si and SiO₂, and missed our mark. Three of those, all by halogens or their atoms, had a stage for which no path to a stable product was found, and the other five were off by 0.8 eV on average (about 80%). These checks, and any counts of repeated searches, are from calculations in our DFT code, another code. The quickest 26 of 28 steps that were searched afresh in both codes had the same sort of outcome, though in one a search found only a part of the path. Their r²SCAN+rVV10 barriers and other energies differed by a mean 0.018 eV (under 2%), and by at most 0.05 eV but for two reaction energies (0.13 and 0.28 eV), whose searches probably found different products. The other 2 weren't compared. RPBE has no dispersion term, so can put a state that dispersion binds, as it does a large adsorbed molecule, far too high. The methods' agreement is therefore also counted without it. A value “on a cluster” is a hybrid's on the slab, corrected to the named method on a cluster that is cut from it, and so isn't independent of that hybrid's."], "members": [{"member": "F", "note": "Its own record lists a doubt.", "r²SCAN+rVV10": 0.46, "CCSD(T) on a cluster": 0.69, "HSE06-D3(BJ)": 0.59, "rev-vdW-DF2": 0.39, "RPBE": 1.27, "ωB97M-V on a cluster": 0.57}, {"member": "Cl", "r²SCAN+rVV10": 1.48, "CCSD(T) on a cluster": 1.61, "HSE06-D3(BJ)": 1.58, "rev-vdW-DF2": 1.38, "RPBE": 2.6, "ωB97M-V on a cluster": 1.53}, {"member": "Br", "r²SCAN+rVV10": 2.36, "CCSD(T) on a cluster": 2.39, "HSE06-D3(BJ)": 2.37, "rev-vdW-DF2": 2.2, "RPBE": 3.47, "ωB97M-V on a cluster": 2.33}], "agreement": {"margin": 0.03, "all methods but CCSD(T) on a cluster and RPBE and ωB97M-V on a cluster": {"on_each_member's_sign": {"agree": 3, "disagree": 0}, "on_each_pair's_order": {"agree": 3, "disagree": 0}}, "all methods": {"on_each_member's_sign": {"agree": 3, "disagree": 0}, "on_each_pair's_order": {"agree": 3, "disagree": 0}}, "HSE06-D3(BJ) against r²SCAN+rVV10": {"on_each_member's_sign": {"agree": 3, "disagree": 0}, "on_each_pair's_order": {"agree": 3, "disagree": 0}, "mean_difference": 0.08, "mean_absolute_difference_as_percent_of_the_mean_size": 5.6, "mean_absolute_difference_in_changes_between_members_as_percent_of_their_mean_size": 6.3}, "rev-vdW-DF2 against r²SCAN+rVV10": {"on_each_member's_sign": {"agree": 3, "disagree": 0}, "on_each_pair's_order": {"agree": 3, "disagree": 0}, "mean_difference": -0.11, "mean_absolute_difference_as_percent_of_the_mean_size": 7.7, "mean_absolute_difference_in_changes_between_members_as_percent_of_their_mean_size": 4.7}, "CCSD(T) on a cluster against r²SCAN+rVV10": {"on_each_member's_sign": {"agree": 3, "disagree": 0}, "on_each_pair's_order": {"agree": 3, "disagree": 0}, "mean_difference": 0.13, "mean_absolute_difference_as_percent_of_the_mean_size": 9.1, "mean_absolute_difference_in_changes_between_members_as_percent_of_their_mean_size": 10.5}, "RPBE against r²SCAN+rVV10": {"on_each_member's_sign": {"agree": 3, "disagree": 0}, "on_each_pair's_order": {"agree": 3, "disagree": 0}, "mean_difference": 1.01, "mean_absolute_difference_as_percent_of_the_mean_size": 70.7, "mean_absolute_difference_in_changes_between_members_as_percent_of_their_mean_size": 16.3}, "ωB97M-V on a cluster against r²SCAN+rVV10": {"on_each_member's_sign": {"agree": 3, "disagree": 0}, "on_each_pair's_order": {"agree": 3, "disagree": 0}, "mean_difference": 0.0433, "mean_absolute_difference_as_percent_of_the_mean_size": 4.4, "mean_absolute_difference_in_changes_between_members_as_percent_of_their_mean_size": 7.4}}}, {"quantity": "the adsorption energy, in eV", "methods_and_checks": ["Plane-wave PAW DFT on slabs in VASP 6.6.1, with no zero-point terms. A learned potential proposed the structures, r²SCAN+rVV10 converged them, and any other method is a single point on those. Where 17 saddles from the same search were set against experiments, mostly for small molecules on silicon and metals, r²SCAN+rVV10's energy from the gas was off by 0.38 eV on average (70% of their mean size), and too low in 16. Against seven measured activation energies of eliminations from silanes, halodisilanes and germanes in the gas, r²SCAN+rVV10 with zero-point terms was off by 0.18 eV on average (8%), and missed our mark on the changes between like reactions (0.28 eV off, or about 100% of their mean size). On those molecules ωB97M-V (7%) and CCSD(T) (5%) met our marks. The highest step of one atom's removal didn't predict the measured activation energies of eight whole etches of Si and SiO₂, and missed our mark. Three of those, all by halogens or their atoms, had a stage for which no path to a stable product was found, and the other five were off by 0.8 eV on average (about 80%). These checks, and any counts of repeated searches, are from calculations in our DFT code, another code. The quickest 26 of 28 steps that were searched afresh in both codes had the same sort of outcome, though in one a search found only a part of the path. Their r²SCAN+rVV10 barriers and other energies differed by a mean 0.018 eV (under 2%), and by at most 0.05 eV but for two reaction energies (0.13 and 0.28 eV), whose searches probably found different products. The other 2 weren't compared. RPBE has no dispersion term, so can put a state that dispersion binds, as it does a large adsorbed molecule, far too high. The methods' agreement is therefore also counted without it. A value “on a cluster” is a hybrid's on the slab, corrected to the named method on a cluster that is cut from it, and so isn't independent of that hybrid's."], "members": [{"member": "F", "note": "Its own record lists a doubt.", "r²SCAN+rVV10": -0.4, "CCSD(T) on a cluster": -0.3, "HSE06-D3(BJ)": -0.27, "rev-vdW-DF2": -0.33, "RPBE": 0.35, "ωB97M-V on a cluster": -0.32}, {"member": "Cl", "r²SCAN+rVV10": -0.22, "CCSD(T) on a cluster": -0.18, "HSE06-D3(BJ)": -0.19, "rev-vdW-DF2": -0.19, "RPBE": 0.09, "ωB97M-V on a cluster": -0.18}, {"member": "Br", "r²SCAN+rVV10": -0.25, "CCSD(T) on a cluster": -0.22, "HSE06-D3(BJ)": -0.23, "rev-vdW-DF2": -0.22, "RPBE": 0.09, "ωB97M-V on a cluster": -0.22}], "agreement": {"margin": 0.03, "all methods but CCSD(T) on a cluster and RPBE and ωB97M-V on a cluster": {"on_each_member's_sign": {"agree": 3, "disagree": 0}, "on_each_pair's_order": {"agree": 2, "disagree": 0, "too_close_to_tell": 1}}, "all methods": {"on_each_member's_sign": {"agree": 0, "disagree": 3}, "on_each_pair's_order": {"agree": 0, "disagree": 2, "too_close_to_tell": 1}}, "HSE06-D3(BJ) against r²SCAN+rVV10": {"on_each_member's_sign": {"agree": 3, "disagree": 0}, "on_each_pair's_order": {"agree": 2, "disagree": 0, "too_close_to_tell": 1}, "mean_difference": 0.06, "mean_absolute_difference_as_percent_of_the_mean_size": 20.7, "mean_absolute_difference_in_changes_between_members_as_percent_of_their_mean_size": 61.1}, "rev-vdW-DF2 against r²SCAN+rVV10": {"on_each_member's_sign": {"agree": 3, "disagree": 0}, "on_each_pair's_order": {"agree": 2, "disagree": 0, "too_close_to_tell": 1}, "mean_difference": 0.0433, "mean_absolute_difference_as_percent_of_the_mean_size": 14.9, "mean_absolute_difference_in_changes_between_members_as_percent_of_their_mean_size": 22.2}, "CCSD(T) on a cluster against r²SCAN+rVV10": {"on_each_member's_sign": {"agree": 3, "disagree": 0}, "on_each_pair's_order": {"agree": 2, "disagree": 0, "too_close_to_tell": 1}, "mean_difference": 0.0567, "mean_absolute_difference_as_percent_of_the_mean_size": 19.5, "mean_absolute_difference_in_changes_between_members_as_percent_of_their_mean_size": 38.9}, "RPBE against r²SCAN+rVV10": {"on_each_member's_sign": {"agree": 0, "disagree": 3}, "on_each_pair's_order": {"agree": 0, "disagree": 2, "too_close_to_tell": 1}, "mean_difference": 0.467, "mean_absolute_difference_as_percent_of_the_mean_size": 160.9, "mean_absolute_difference_in_changes_between_members_as_percent_of_their_mean_size": 244.4}, "ωB97M-V on a cluster against r²SCAN+rVV10": {"on_each_member's_sign": {"agree": 3, "disagree": 0}, "on_each_pair's_order": {"agree": 2, "disagree": 0, "too_close_to_tell": 1}, "mean_difference": 0.05, "mean_absolute_difference_as_percent_of_the_mean_size": 17.2, "mean_absolute_difference_in_changes_between_members_as_percent_of_their_mean_size": 27.8}}}, {"quantity": "the reaction energy, in eV", "methods_and_checks": ["Plane-wave PAW DFT on slabs in VASP 6.6.1, with no zero-point terms. A learned potential proposed the structures, r²SCAN+rVV10 converged them, and any other method is a single point on those. Where 17 saddles from the same search were set against experiments, mostly for small molecules on silicon and metals, r²SCAN+rVV10's energy from the gas was off by 0.38 eV on average (70% of their mean size), and too low in 16. Against seven measured activation energies of eliminations from silanes, halodisilanes and germanes in the gas, r²SCAN+rVV10 with zero-point terms was off by 0.18 eV on average (8%), and missed our mark on the changes between like reactions (0.28 eV off, or about 100% of their mean size). On those molecules ωB97M-V (7%) and CCSD(T) (5%) met our marks. The highest step of one atom's removal didn't predict the measured activation energies of eight whole etches of Si and SiO₂, and missed our mark. Three of those, all by halogens or their atoms, had a stage for which no path to a stable product was found, and the other five were off by 0.8 eV on average (about 80%). These checks, and any counts of repeated searches, are from calculations in our DFT code, another code. The quickest 26 of 28 steps that were searched afresh in both codes had the same sort of outcome, though in one a search found only a part of the path. Their r²SCAN+rVV10 barriers and other energies differed by a mean 0.018 eV (under 2%), and by at most 0.05 eV but for two reaction energies (0.13 and 0.28 eV), whose searches probably found different products. The other 2 weren't compared. RPBE has no dispersion term, so can put a state that dispersion binds, as it does a large adsorbed molecule, far too high. The methods' agreement is therefore also counted without it. A value “on a cluster” is a hybrid's on the slab, corrected to the named method on a cluster that is cut from it, and so isn't independent of that hybrid's."], "members": [{"member": "F", "note": "Its own record lists a doubt.", "r²SCAN+rVV10": 0.1, "CCSD(T) on a cluster": 0.04, "HSE06-D3(BJ)": 0.05, "rev-vdW-DF2": 0.05, "RPBE": 0.36, "ωB97M-V on a cluster": 0.08}, {"member": "Cl", "r²SCAN+rVV10": 0.04, "CCSD(T) on a cluster": 0.03, "HSE06-D3(BJ)": 0.13, "rev-vdW-DF2": 0.04, "RPBE": 0.2, "ωB97M-V on a cluster": 0.07}, {"member": "Br", "r²SCAN+rVV10": 0.07, "CCSD(T) on a cluster": 0.13, "HSE06-D3(BJ)": 0.24, "rev-vdW-DF2": 0.09, "RPBE": 0.17, "ωB97M-V on a cluster": 0.15}], "agreement": {"margin": 0.03, "all methods but CCSD(T) on a cluster and RPBE and ωB97M-V on a cluster": {"on_each_member's_sign": {"agree": 3, "disagree": 0}, "on_each_pair's_order": {"agree": 0, "disagree": 1, "too_close_to_tell": 2}}, "all methods": {"on_each_member's_sign": {"agree": 2, "disagree": 0, "too_close_to_tell": 1}, "on_each_pair's_order": {"agree": 0, "disagree": 2, "too_close_to_tell": 1}}, "HSE06-D3(BJ) against r²SCAN+rVV10": {"on_each_member's_sign": {"agree": 3, "disagree": 0}, "on_each_pair's_order": {"agree": 0, "disagree": 1, "too_close_to_tell": 2}, "mean_difference": 0.07, "mean_absolute_difference_as_percent_of_the_mean_size": 147.6, "mean_absolute_difference_in_changes_between_members_as_percent_of_their_mean_size": 366.7}, "rev-vdW-DF2 against r²SCAN+rVV10": {"on_each_member's_sign": {"agree": 3, "disagree": 0}, "on_each_pair's_order": {"agree": 0, "disagree": 0, "too_close_to_tell": 3}, "mean_difference": -0.01, "mean_absolute_difference_as_percent_of_the_mean_size": 33.3, "mean_absolute_difference_in_changes_between_members_as_percent_of_their_mean_size": 116.7}, "CCSD(T) on a cluster against r²SCAN+rVV10": {"on_each_member's_sign": {"agree": 2, "disagree": 0, "too_close_to_tell": 1}, "on_each_pair's_order": {"agree": 0, "disagree": 0, "too_close_to_tell": 3}, "mean_difference": -0.00333, "mean_absolute_difference_as_percent_of_the_mean_size": 61.9, "mean_absolute_difference_in_changes_between_members_as_percent_of_their_mean_size": 200.0}, "RPBE against r²SCAN+rVV10": {"on_each_member's_sign": {"agree": 3, "disagree": 0}, "on_each_pair's_order": {"agree": 1, "disagree": 0, "too_close_to_tell": 2}, "mean_difference": 0.173, "mean_absolute_difference_as_percent_of_the_mean_size": 247.6, "mean_absolute_difference_in_changes_between_members_as_percent_of_their_mean_size": 266.7}, "ωB97M-V on a cluster against r²SCAN+rVV10": {"on_each_member's_sign": {"agree": 3, "disagree": 0}, "on_each_pair's_order": {"agree": 0, "disagree": 0, "too_close_to_tell": 3}, "mean_difference": 0.03, "mean_absolute_difference_as_percent_of_the_mean_size": 61.9, "mean_absolute_difference_in_changes_between_members_as_percent_of_their_mean_size": 166.7}}}]}